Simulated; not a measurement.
{"formula": "La3IrSi3", "space_group": "C2/m", "property": "orbital make-up of the electronic states", "method": {"name": "r²SCAN, with Löwdin's projections of the states", "program": "our DFT code", "known_error": "In our tests on 61 crystals, our DFT code and VASP agreed within 0.05 eV on a centre and 1 point on a share nine times in ten, but another choice of orbitals often changes a share by 10 to 60% of itself, and typically moves a centre by 0.1 eV, or by 0.3 for an early metal's d and 0.7 for a metal's p."}, "notes": ["Our DFT code projects the states on free atoms' orbitals, made orthogonal by Löwdin's method, and our own script averages over energy, so counts and shares are approximate.", "A shell's centre is the mean energy of the middle 80% of its filled states, over all its element's atoms, and its marks are the means around their 10% and 90% points. Its count includes its share of the bonds, so a formally empty shell has one too.", "Energies are from the Fermi level, and states are counted down to −12 eV, or −17 for La 5d and Si 3p. A shell may have gaps between its marks, so its centre is a mean and needn't be a level. Weight in a distant band can pull a mark far out, and the centre too.", "Densities of states are of both spins, and are converged to about 5%, except beside narrow peaks and in dips. Those at the Fermi level are averaged over about 0.1 eV, so beside a steep edge they take in its tail.", "The rest of the states lies in shells that aren't named, such as most elements' outer s, or in no orbital, as between the atoms. Most metals' empty p shells aren't projected on, so their neighbours' counts and shares take in part of that weight.", "The d shell of La is wide enough to take in part of the neighbours' states, so its weight in the filled states and at the Fermi level can be too high.", "The f shell of La is empty in the free atom, so its count is mixed in from other states, and its weight in the filled states and at the Fermi level depends much on the projection.", "These states are calculated without spin–orbit coupling, which would split Ir 5d."], "caution": "The crystal's structure or ground state is in some doubt; see the notes after the results.", "structure": {"cell": {"a": 11.477, "b": 4.34, "c": 14.176, "beta": 109.09}, "sites": [["La", "4i", 0.024, 0, 0.3886], ["La", "4i", 0.1106, 0, 0.9211], ["La", "4i", 0.2446, 0, 0.2288], ["Ir", "4i", 0.2617, 0, 0.6174], ["Si", "4i", 0.3143, 0, 0.4604], ["Si", "4i", 0.4082, 0, 0.9261], ["Si", "4i", 0.4523, 0, 0.766]], "relaxed_in": "r²SCAN", "starting_structure": "a calculated one from the Alexandria database"}, "values": {"filled_shells": {"La 5d": {"electrons_per_atom": 2.2, "centre_eV": -2.13, "lower_mark_eV": -6.7, "upper_mark_eV": -0.3}, "La 4f": {"electrons_per_atom": 0.2, "centre_eV": -1.68, "lower_mark_eV": -4.8, "upper_mark_eV": -0.2}, "Ir 5d": {"electrons_per_atom": 8.0, "centre_eV": -2.95, "lower_mark_eV": -4.9, "upper_mark_eV": -1.2}, "Si 3p": {"electrons_per_atom": 2.8, "centre_eV": -2.77, "lower_mark_eV": -6.0, "upper_mark_eV": -0.8}}, "states_at_the_fermi_level_per_eV_per_atom": 0.6, "mean_states_per_eV_per_atom_in_ranges_from_the_fermi_level": {"−1.5 to 0 eV": 0.64, "−0.3 to 0 eV": 0.62, "0 to 0.3 eV": 0.52, "0 to 1.5 eV": 0.68}, "shares_at_the_fermi_level_percent": {"La 5d": 50, "Si 3p": 22, "Ir 5d": 12, "La 4f": 6, "the rest": 11}, "states_at_the_fermi_level_per_eV_per_atom_of_its_element": {"La 5d": 0.69, "La 4f": 0.078, "Ir 5d": 0.52, "Si 3p": 0.3}}, "ground_state": {"method": "r²SCAN", "program": "our DFT code", "energy_above_hull_meV_per_atom": 49, "magnetic_order": "antiferromagnetic"}, "notes_on_the_results": {"notes": ["Within 1.5 eV of the Fermi level the density of states, per eV and atom and averaged over about 0.1 eV, is highest (1.00) at the upper end of that range. Within 1.5 eV of the Fermi level it is lowest (0.48) at +0.15 eV.", "The remaining notes are on the crystal's structure and ground state.", "Only some starts reach its moments, and DFT often gives such a metal moments that the real one lacks, so this one's may not be real.", "Relaxing the crystal in its magnetic order failed or led to another order, so its structure is not its own minimum."]}, "run_times": {"this_property": ["Our DFT code, r²SCAN single point with density of states, 2 runs (28 atoms, 90 k-points, 540-point k-mesh for the density of states, spin-polarised): 12 to 22 min each on 16 vCPUs."]}}